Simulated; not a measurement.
{"formula": "Cs2SeCl4", "space_group": "I4/mmm", "property": "band gap", "method": {"name": "HSE06, without phonons or spin–orbit coupling, but for the values that name the coupling", "program": "dft", "known_error": "In our tests on 150 semiconductors to which it gave 1 to 4 eV, HSE06 missed the measured gap by 0.3 eV on average, and was up to about 1 eV too narrow in ionic ones."}, "notes": ["HSE06's band edges were sought on its k-mesh, at points where the ground state's bands lie at or near their edges, and where its own levels pointed to a narrower gap. So a place that symmetry doesn't fix is usually taken from those bands, and is only rough.", "Coordinates of k are in the reciprocal axes of the conventional cell."], "structure": {"cell": {"a": 7.38, "c": 9.34}, "sites": [["Cs", "4d", 0, 0.5, 0.25], ["Se", "2a", 0, 0, 0], ["Cl", "8h", 0.2362, 0.2362, 0]], "relaxed_in": "r²SCAN+rVV10", "starting_structure": "a calculated one from the Alexandria database"}, "values": {"band_gap_eV": 3.44, "gap_type": "indirect", "valence_top_at": "zone-boundary point k = (0.5, 0.5, 0.5)", "conduction_bottom_at": "near k = (0.51, 0, 0)", "least_direct_gap_eV": 3.48, "least_direct_gap_at": "near k = (0.53, 0, 0)", "band_gap_with_spin_orbit_eV": 3.44}, "ground_state": {"method": "r²SCAN+rVV10", "program": "dft", "energy_above_hull_meV_per_atom": 58, "band_gap_eV": 2.54, "magnetic_order": "none"}, "notes_on_the_results": {"notes": ["Spin–orbit coupling doesn't change the gap in r²SCAN on this structure, and so is taken not to change HSE06's."]}, "run_times": {"this_property": ["HSE06 single point with band energies (7 atoms, 45 k-points, bands at 6 k-points): 21 s on 16 vCPUs (Intel Xeon).", "r²SCAN single point, 2 runs (7 atoms): 11 s (45 k-points) and 18 s (144 k-points) on 4 vCPUs (Intel Xeon).", "r²SCAN single point with band energies, 2 runs (7 atoms, 45 k-points): 15 s (bands at 38 k-points) and 17 s (bands at 20 k-points) on 4 vCPUs (Intel Xeon).", "r²SCAN+SOC single point with band energies (7 atoms, 45 k-points, with a search for the band edges over many further k-points): 9 s on 16 vCPUs (Intel Xeon).", "Together these used 12 vCPU-minutes.", "Of these, the runs added for a study of the band edges with spin–orbit coupling (methods run: r²SCAN, r²SCAN+SOC) used 6.5 vCPU-minutes.", "A calculation may also rest on runs that weren't added for it."]}}